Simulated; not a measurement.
{"formula": "Sc5Hf5Ge6", "space_group": "Amm2", "property": "relaxed structure and formation energy", "method": {"name": "r²SCAN", "program": "dft", "known_error": "On alloys and other crystals with few anions or none in our tests, it missed measured formation enthalpies by 0.05 eV per atom and volumes by 1.5% on average. Its competing phases and elements may have used any of our builds. Put on one zero, their energies agreed within 0.13 meV per atom in nine of ten, but about one magnetic run in fifty ended in another state."}, "notes": ["A learned potential took the relaxation's first steps, and DFT finished it. No distortion of lower symmetry was looked for, except any that an order of spins or orbitals brings, so the crystal may be unstable against one.", "The values with spin–orbit coupling rest on a further run, with no atom moved. All the others leave it out.", "The hull is built from a list of measured and predicted phases of these elements, in the same method. Most of those were relaxed by a learned potential and then loosely by DFT, which in a few left the potential's cell as it was.", "In our tests the cohesive energies of 22 transition metals missed by 0.4 eV per atom on average, and a compound carries its elements' errors in proportion.", "The states at the Fermi level are averaged over about 0.1 eV.", "A label such as Sc1 counts that element's sites, in the structure's order.", "The formation energy is relative to hcp Sc (ferromagnetic in r²SCAN, unlike the real metal; the moments lower that metal by about 40 meV per Sc atom), hcp Hf and diamond Ge.", "Our list of phases has no other structure of this formula, so none was compared.", "The relaxed crystal is itself among the listed phases, one from the Materials Project."], "values": {"formation_energy_eV_per_atom": -0.808, "energy_above_hull_meV_per_atom": 23, "cohesive_energy_eV_per_atom": 5.51, "band_gap_eV": 0.0, "states_at_fermi_level_per_eV_per_atom": 0.39, "unenhanced_sommerfeld_coefficient_mJ_per_K2_per_mol_of_atoms": 0.92, "density_g_per_cm3": 8.4, "volume_Å3_per_atom": 19.19, "magnetic_order": "none", "formation_energy_with_spin_orbit_eV_per_atom": -0.808, "band_gap_with_spin_orbit_eV": 0.0, "states_at_fermi_level_with_spin_orbit_per_eV_per_atom": 0.4, "dimensions_of_bonding": 3, "is_polar": true, "nearest_neighbours_Å": {"Hf–Ge": 2.7, "Sc–Ge": 2.7, "Sc–Sc": 2.81}, "neighbours": {"Sc1": "5 Ge (2 at 2.70, 1 at 2.88 and 2 at 3.03 Å), 4 Sc at 3.36 Å and 6 Hf (2 at 3.41 and 4 at 3.44 Å)", "Sc2": "3 Sc (1 at 2.81, 1 at 2.83 and 1 at 3.36 Å), 6 Ge (1 at 2.82 and 5 at 2.83 Å) and 5 Hf at 3.34 to 3.37 Å", "Hf1": "5 Ge (2 at 2.70, 1 at 2.91 and 2 at 3.04 Å), 4 Sc at 3.36 Å and 6 Hf (2 at 3.37 and 4 at 3.43 Å)", "Hf2": "5 Ge at 2.70 to 3.04 Å, 5 Sc (4 at 3.35 and 1 at 3.41 Å) and 5 Hf (1 at 3.39 and 4 at 3.43 Å)", "Hf3": "5 Ge at 2.70 to 3.04 Å, 6 Sc (2 at 3.34, 2 at 3.37 and 2 at 3.44 Å) and 4 Hf (1 at 3.37, 1 at 3.38 and 2 at 3.43 Å)", "Ge1": "4 Hf (2 at 2.70 and 2 at 3.04 Å) and 5 Sc (4 at 2.83 and 1 at 2.88 Å)", "Ge2": "3 Hf (2 at 2.71 and 1 at 2.91 Å) and 6 Sc (4 at 2.83 and 2 at 3.03 Å)", "Ge3": "5 Sc (1 at 2.70 and 4 at 2.83 Å) and 4 Hf (1 at 2.72, 1 at 2.88 and 2 at 3.04 Å)", "Ge4": "5 Hf (2 at 2.70, 1 at 2.88 and 2 at 3.04 Å) and 4 Sc (2 at 2.82 and 2 at 2.83 Å)"}, "shortest_distances_of_other_pairs_Å": {"Ge–Ge": 3.32}, "lowest_mixture_of_other_formulas": [{"formula": "Sc5Ge3", "space_group": "P6_3/mcm", "share_of_atoms": 0.5, "formation_energy_eV_per_atom": -0.919, "structure_is_from": "the Materials Project"}, {"formula": "Hf3Ge2", "space_group": "P4/mbm", "share_of_atoms": 0.312, "formation_energy_eV_per_atom": -0.759, "structure_is_from": "the Materials Project"}, {"formula": "Hf2Ge", "space_group": "I4/mcm", "share_of_atoms": 0.188, "formation_energy_eV_per_atom": -0.718, "structure_is_from": "the Materials Project"}], "energy_above_that_mixture_meV_per_atom": 23}, "structure": {"cell": {"a": 5.641, "b": 13.709, "c": 7.94}, "sites": [["Sc", "2a", 0, 0, 0], ["Sc", "8f", 0.2508, 0.1669, 0.2533], ["Hf", "2b", 0.5, 0, 0.5073], ["Hf", "4d", 0, 0.1235, 0.6279], ["Hf", "4e", 0.5, 0.1234, 0.8746], ["Ge", "2a", 0, 0, 0.363], ["Ge", "2b", 0.5, 0, 0.1408], ["Ge", "4d", 0, 0.1943, 0.9476], ["Ge", "4e", 0.5, 0.1949, 0.5575]], "relaxed_in": "r²SCAN", "before_relaxation": {"source": "a calculated one from the Materials Project", "space_group": "Amm2", "cell": {"a": 5.656, "b": 13.78, "c": 7.977}, "sites": [["Sc", "2a", 0, 0, 0], ["Sc", "8f", 0.2506, 0.1669, 0.2556], ["Hf", "2b", 0.5, 0, 0.5113], ["Hf", "4d", 0, 0.1226, 0.6309], ["Hf", "4e", 0.5, 0.1225, 0.8759], ["Ge", "2a", 0, 0, 0.3634], ["Ge", "2b", 0.5, 0, 0.1452], ["Ge", "4d", 0, 0.1953, 0.9507], ["Ge", "4e", 0.5, 0.1958, 0.5591]]}}, "notes_on_the_results": {"notes": ["No lower state came from starting with parallel or opposed spins."]}, "run_times": {"relaxation_and_ground_state": ["The learned potential PET-MAD, first guess at the structure, which DFT may not use (16 atoms): 9 s on 4 vCPUs (Intel Xeon).", "r²SCAN single point, 10 runs (16 atoms): from 37 s (120 k-points, light settings) to 2.0 min (144 k-points, light settings) on 4 vCPUs, summing to 13 min.", "r²SCAN single point, 2 runs (spin-polarised, light settings): 24 s (16 atoms, 120 k-points) and 35 s (32 atoms, 72 k-points) on 16 vCPUs (AMD EPYC).", "r²SCAN single point (32 atoms, 60 k-points, spin-polarised, light settings): 5 s on one H100 GPU.", "r²SCAN relaxation (16 atoms, 120 k-points, 5 steps): 29 s on 16 vCPUs (Intel Xeon).", "r²SCAN single point with band energies (16 atoms, 175 k-points, bands at 151 k-points): 50 s on 16 vCPUs (AMD EPYC).", "r²SCAN single point with density of states (16 atoms, 75 k-points, 600-point k-mesh for the density of states): 2.1 min on 4 vCPUs (Intel Xeon Platinum 8259CL).", "r²SCAN+SOC single point with density of states (16 atoms, 75 k-points, 600-point k-mesh for the density of states): 1.7 min on 16 vCPUs (AMD EPYC).", "Together these used 2.1 vCPU-hours and 5 s of an H100."]}}